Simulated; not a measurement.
{"formula": "BaLa2NiO5", "space_group": "Immm", "property": "surface energy and band edges", "of": {"face": "(1 0 0)", "termination": "BaLa2NiO5, with BaLa2NiO5 at 1.94 Å beneath it as cut"}, "method": {"name": "r²SCAN+U (U = 2.4 eV on Ni) on a slab, with HSE06 for the band edges that are marked so", "program": "dft", "known_error": "Magnets with a gap are untested, and on ten faces of other crystals ionisation energies were on average 0.8 eV too low in r²SCAN and 0.4 eV off in HSE06, and up to 1.7 and 1.1 too low. No slab in those tests had a U."}, "notes": ["The slab was started in the crystal's magnetic order, and no other was tried at the face.", "The moments are sizes, for each element's outermost atoms, however deep those lie. Each is within a sphere whose radius is about 0.4 of its atom's shortest bond, so a change in that bond at the face changes the value by that alone.", "The cut breaks 11.2 Ba–O (3.00 Å), 11.2 La–O (2.54 Å) and 2.8 Ni–O (1.94 Å) bonds per nm², for the two new faces together.", "With a U, the d or f electrons at a face may have several states, and no other was sought.", "The slab is bare and stoichiometric. A learned potential (PET-OMat) chose its cut and starting positions, from which r²SCAN+U relaxed it, with its middle held. A reconstruction may have been missed.", "The remaining notes are on the crystal's structure and ground state.", "In our tests on oxides of divalent Mn or Ni, the gap in r²SCAN with a U was mostly too narrow, by up to 1.8 eV.", "r²SCAN+U can choose the wrong magnetic order, or give one to a crystal that really has none."], "caution": "Some of these results are doubtful; see the notes after them.", "structure": {"cell": {"a": 3.888, "b": 6.038, "c": 11.851}, "sites": [["Ba", "2a", 0, 0, 0], ["La", "4j", 0.5, 0, 0.2979], ["Ni", "2c", 0.5, 0.5, 0], ["O", "2d", 0.5, 0, 0.5], ["O", "8l", 0, 0.2422, 0.3584]], "relaxed_in": "r²SCAN+U (U = 2.4 eV on Ni)", "starting_structure": "a calculated one from the Open Quantum Materials Database", "slab": {"atoms": 162, "thickness_A": 17.5, "surface_cell": {"a": 11.85, "b": 12.08, "gamma": 90.0}}}, "values": {"surface_energy_J_per_m2": 1.1, "ionisation_energy_eV": 3.78, "electron_affinity_eV": 1.19, "ionisation_energy_hse06_eV": 4.32, "electron_affinity_hse06_eV": 0.8, "gap_at_face_eV": 2.59, "tensile_surface_stress_averaged_over_directions_N_per_m": 0.0, "outer_atoms_move_out_from_slab_middle_A": {"O": {"least": -0.25, "greatest": 0.27}, "Ba": -0.5, "Ni": -0.09, "La": -0.01}, "moment_within_spheres_of_topmost_atoms_μB": {"Ni": 1.58}, "their_moment_within_spheres_in_the_crystal_μB": {"Ni": 1.62}}, "ground_state": {"method": "r²SCAN+U", "program": "dft", "energy_above_hull_meV_per_atom": 0, "magnetic_order": "antiferromagnetic"}, "notes_on_the_results": {"notes": ["The surface stress isn't converged with thickness: a thinner slab gives 0.3 N/m."]}, "run_times": {"this_property": ["The learned potential PET-OMat, first guess at the structure, which DFT may not use (18 atoms): 9 s on 4 vCPUs (AMD EPYC).", "The learned potential PET-OMat, screening and relaxations of candidate slabs, 5 runs: from 8 s (at most 96 atoms) to 3.8 min (at most 96 atoms, 12 faces) on 16 vCPUs, summing to 10 min.", "r²SCAN+U relaxation in a fixed cell, 6 runs (spin-polarised, cell with vacuum): from 83 s (36 atoms, 9 k-points, 7 steps) to 11 min (162 atoms, 4 k-points, 8 steps) on 16 vCPUs (Intel Xeon), summing to 27 min.", "r²SCAN+U single point, 9 runs (spin-polarised, cell with vacuum): from 17 s (36 atoms, 4 k-points) to 4.9 min (162 atoms, 4 k-points) on 16 vCPUs (Intel Xeon), summing to 15 min.", "r²SCAN+U single point, 3 runs (18 atoms, spin-polarised): from 21 s (52 k-points) to 33 s (45 k-points) on 4 vCPUs (Intel Xeon), summing to 81 s.", "r²SCAN+U single point with band energies, 3 runs (spin-polarised, cell with vacuum): from 3.1 min (54 atoms, 9 k-points, bands at 20 k-points) to 10 min (162 atoms, 4 k-points, bands at 12 k-points) on 16 vCPUs, summing to 16 min.", "r²SCAN+U single point with band energies (18 atoms, 3×3×3 k-mesh, bands at 1 k-point, spin-polarised): 9 s on 4 vCPUs (Intel Xeon).", "HSE06 single point with band energies (18 atoms, 3×3×3 k-mesh, bands at 3 k-points, spin-polarised): 28 s on 16 vCPUs (AMD EPYC).", "HSE06 single point, 3 runs (spin-polarised, cell with vacuum): from 2.6 min (36 atoms, 4 k-points) to 12 min (72 atoms, 4 k-points) on 16 vCPUs (Intel Xeon), summing to 25 min.", "Together these used 25 vCPU-hours.", "These runs were for 3 cuts of its faces together."]}}